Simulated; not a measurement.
{"fragment": "CO", "formula": "CO", "covered_by": "CO*, 14 in the cell, or 12.5 a nm²", "face": "Mo(110)", "about": "Part of a network of reactions for the thermal atomic layer deposition of Mo on itself. The slab was cut from the crystal at rev-vdW-DF2's lattice (a = 3.149 Å), and is 6.7 Å thick, with its lowest 50% of atoms held. In rev-vdW-DF2's tests of this slab with Cl, CO and an adatom, a finer k-mesh than the energies' moved an energy of adsorption by up to 0.03 eV (1.5%), a wider cell (where the site was the same) by 0.02 eV (0.8%), and more held layers by 0.02 eV (0.9%), where the percentages are of those energies' mean size. ", "method": "Plane-wave PAW DFT in our DFT code. rev-vdW-DF2 made the structures and vibrations, from starts that learned potentials proposed, and r²SCAN+rVV10, optB88-vdW and RPBE are single points on those structures. optB88-vdW is close kin to rev-vdW-DF2, so their agreement shows little. RPBE has no dispersion, so it binds large fragments too weakly, to the slab and to each other. A star marks what is adsorbed. Energies are electronic, with no zero-point energy unless they say so. PET-MAD ran with D3 dispersion. The slab is Mo64, with its lowest 32 atoms held, in a cell of 1.12 nm² by 22.5 Å, with a dipole correction. Its k-mesh is 2×2 shifted for structures and 3×3 for energies, which are extrapolated from a Gaussian smearing of 0.2 eV. Each energy had a search for lower electronic states. rev-vdW-DF2's also tested for a magnet, and the other methods have spin only where it found one. In a bond or a structure the slab's atoms are marked (s) and the layer's (l), and z is from the slab's highest atom under the layer alone. Atoms count as bonded within 1.22 times the sum of their covalent radii plus 0.1 Å, and hollows of different stacking aren't told apart. Wavenumbers are with the slab held still, so by the reduced mass the stretch of a bond to one of its atoms is too low, by up to about half where that atom is much the lighter. The layer is held still too, so the stretch of a heavy atom's bond to one of its light atoms can be several times too low. The layer's copies are spectators, and whatever the equation names is added to them. Every structure has that same count, which stay whole on the slab but are arranged anew, and its energy is taken against the layer alone, as its own search arranged it, which needn't be the lowest way. What is added can squeeze the spectators into the rest of a small cell, which can cost more than on a wide face at this coverage. Only a metal atom that is added, bare or in a complex, may bond to spectators, and not if one of its ligands is their like. Any other bond to one counts as another species, and so as another step. Whether such a layer would form, or last at a process's temperature, isn't tested here.", "the_layer_alone_in_rev-vdW-DF2": {"copies_by_their_bonds": {"C to 1 Mo": 6, "C to 2 Mo": 4, "C to 3 Mo": 4}}, "known_errors": ["Against 9 binding energies of H, O and small molecules on Ru, Rh and Ir, derived from measurements, the mean absolute error was 0.33 eV (29% of the mean size) in rev-vdW-DF2, 0.49 (43%) in r²SCAN+rVV10, 0.33 (29%) in optB88-vdW and 0.29 (25%) in RPBE. In rev-vdW-DF2, all of them were too strong. RPBE's error is mostly that of NH₃ and two alkanes, which it binds too weakly or not at all. In rev-vdW-DF2, 7 differences between them of over 0.2 eV (0.61 on average) were 25% off, and 100% had the right sign. So rev-vdW-DF2 missed our pass mark (0.2 eV and 25%, with differences under 50% off and 85% right in sign). Trends between faces are barely tested. No measured case had a halogen, a precursor or a large ligand, or was on Mo or a compound.", "That check is of clean faces. Among spectators only two values were checked, water's binding among O on Ru and CO's barrier to burning among O on Rh (with 0.44 of a layer, against the measured 0.5), and the mean absolute error was 0.18 eV (20% of the mean size) in rev-vdW-DF2, 0.33 (37%) in r²SCAN+rVV10, 0.18 (21%) in optB88-vdW and 0.27 (30%) in RPBE. These are too few for a pass.", "A lower arrangement may exist. A fragment that is no step's reactant has seldom had such a start.", "Of 161 random states and tops on covered faces, a search twice as long from another seed found one lower by over 0.1 eV for 29 (18%), by 1.12 eV at most, and only a higher one for 25. It found one for 1 of the 2 that had none.", "In 14 random cases with no spin in the narrower cells, VASP's r²SCAN+rVV10 gave the saddles' heights over their two ends within 0.008 eV of this program's on average (1.0% of their mean size), and 0.04 eV at worst."], "search": "The learned potential PET-MAD relaxed 56 starts, and then 32 changes to the lowest. Some were set aside, as it left the surface (1 start); it bonded to a spectator (1 start). Another learned potential relaxed the lowest again. DFT relaxed 5 of the proposed structures.", "reaction": "CO(g) → CO*", "its_energy_eV": {"covered": {"rev-vdW-DF2": -1.13, "r²SCAN+rVV10": -1.55, "optB88-vdW": -0.93, "RPBE": 0.04, "range": "1.59 eV, 174% of their mean size (0.62 eV without RPBE)", "signs": "differ, but only by RPBE's"}, "clean": {"rev-vdW-DF2": -1.97, "r²SCAN+rVV10": -2.17, "optB88-vdW": -1.91, "RPBE": -1.45}}, "rise_from_the_clean_face_eV": {"rev-vdW-DF2": 0.84, "r²SCAN+rVV10": 0.61, "optB88-vdW": 0.98, "RPBE": 1.49, "range": "0.88 eV, 90% of their mean size (0.37 eV without RPBE)", "signs": "agree"}, "in_rev-vdW-DF2": {"bonded": "C to 3 Mo", "bonded_on_the_clean_face": "C to 2 Mo; O to 1 Mo", "bonds_to_the_slab_Å": {"C1–Mo(s)": [2.03, 2.6, 2.6]}, "own_bonds_Å": {"C1–O2": 1.17}, "bader_charge_e": -0.44, "bader_charges_e": {"C1": 0.59, "O2": -1.03}, "work_function_eV": {"the_layer_alone": 6.69, "with_it": 7.08}, "wavenumbers_cm-1": "117 217 352 408 428 1861", "to_the_nearest_spectators_Å": ["C1–C(l) 2.71", "C1–C(l) 2.75", "C1–C(l) 2.91"], "structure_Å": "C1 0.00 0.00 1.61; O2 0.18 -0.28 2.72; Mo(s) 0.05 -1.91 -0.17; Mo(s) -0.88 0.67 -0.10; Mo(s) 1.85 0.68 -0.09; C(l) 2.70 0.18 1.69; C(l) -2.75 0.08 1.66; C(l) -0.99 2.74 1.71"}, "run_times": ["a search for a fragment's layers with the learned potential PET-MAD (104 atoms): 2,762 s on 16 vCPUs (AMD EPYC).", "anneals by molecular dynamics, and relaxations with a learned potential, and not DFT (92 atoms): 118 s on one shared H100.", "relaxations with a learned potential, and not DFT, 2 runs (92 to 94 atoms): 1 to 3 s each on one shared H100.", "rev-vdW-DF2 relaxation of a slab in our DFT code, 9 runs (92 to 94 atoms): 68 to 177 s each on 16 vCPUs (AMD EPYC, Intel Xeon).", "rev-vdW-DF2 single point on a slab in our DFT code, with a search for lower electronic states, 4 runs (92 to 94 atoms): 21 to 340 s each on 16 vCPUs (AMD EPYC).", "a search for a fragment's poses with the learned potential PET-MAD (66 atoms): 71 s on 16 vCPUs (AMD EPYC).", "a search for a fragment's poses among spectators with the learned potential PET-MAD (94 atoms): 355 s on 16 vCPUs (AMD EPYC).", "r²SCAN+rVV10 single point on a slab in our DFT code, with a search for lower electronic states, 2 runs (92 to 94 atoms): 139 to 613 s each on 16 vCPUs (AMD EPYC, Intel Xeon).", "optB88-vdW single point on a slab in our DFT code, with a search for lower electronic states, 2 runs (92 to 94 atoms): 37 to 230 s each on 16 vCPUs (AMD EPYC, Intel Xeon).", "RPBE single point on a slab in our DFT code, with a search for lower electronic states, 2 runs (92 to 94 atoms): 37 to 65 s each on 16 vCPUs (AMD EPYC, Intel Xeon).", "rev-vdW-DF2 force constants of an adsorbate by finite differences in our DFT code (94 atoms): 185 s on 16 vCPUs (AMD EPYC)."]}